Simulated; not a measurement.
{"formula": "FeCo3Al4", "space_group": "P4/mmm", "property": "optical response and colour of a metal", "method": {"name": "r²SCAN", "program": "dft", "known_error": "In our tests on 21 metals, its reflectance near 633 nm missed the measured one by 4 percentage points in the median, but by 19 to 28 in copper, TiN and AuAl₂, and in an earlier test by 38 in VN."}, "notes": ["The spectrum is that of independent particles, without local fields or spin–orbit coupling. The free electrons' damping isn't calculated, but taken as 0.1 eV. The transitions between bands are smeared by 0.1 eV, and their lifetimes, which would smooth peaks and dips, are left out.", "A reflectance is a flat surface's at normal incidence, and the colour is that of its mirror reflection in daylight. They and ε are means over polarisations. The film is free-standing and has that mean ε, and the sunlight is AM1.5G. The sphere is far smaller than the wavelength, and a value for a range is a mean over photon energy.", "These are the figures of the magnetic order that is given, and can change much with that order. The plasma energy and colour can be far off if the moments are false.", "The lowest plasmon is taken as the first energy at which ε₁ rises through zero with an ε₂ under 2, or under 5 if that zero is sharp. The strongest peak of energy loss can lie far higher. Over 8 eV ε₁ often grazes zero, so the plasmon can be many eV wide, and another zero could have counted. Its energy hasn't been tested against measurement.", "The remaining notes are on the crystal's structure and ground state.", "r²SCAN puts the magnetic metals Cr, Fe and Co too low in energy beside many of their compounds, so one that has been made can seem unstable, most of all where that element is among its competing phases.", "r²SCAN can give a metal moments that are too large, or that the real one lacks, and can choose the wrong order."], "structure": {"cell": {"a": 2.796, "c": 11.934}, "sites": [["Fe", "1a", 0, 0, 0], ["Co", "1b", 0, 0, 0.5], ["Co", "2g", 0, 0, 0.2575], ["Al", "2h", 0.5, 0.5, 0.1355], ["Al", "2h", 0.5, 0.5, 0.3783]], "relaxed_in": "r²SCAN", "starting_structure": "a calculated one from the Alexandria database"}, "values": {"unscreened_plasma_energy_of_free_electrons_eV": 3.33, "least_unscreened_plasma_energy_over_polarisations_eV": 3.24, "polarisation_of_plasmon_and_onset": "none, as they are those of the mean ε", "lowest_plasmon_eV": 20.18, "interband_onset_eV": null, "reflectance_percent": {"450 nm": 43, "550 nm": 50, "633 nm": 52, "650 nm": 51}, "permittivity_at_633_nm": {"ε1": 2.7, "ε2": 21}, "interband_ε2": {"0.5 eV": 31, "0.75 eV": 30, "1 eV": 31, "1.25 eV": 25, "1.5 eV": 23, "2 eV": 20, "3 eV": 9.6, "5 eV": 10}, "colour_CIELAB": {"L*": 76, "a*": -1, "b*": 7, "C*": 7}, "sunlight_absorbed_by_an_opaque_piece_percent": 48, "daylight_through_a_10_nm_film_percent": 27, "width_of_hyperbolic_range_eV": 0.0, "absorption_of_a_small_sphere_in_water_um2_per_um3": {"400 to 700 nm": 18, "700 to 1350 nm": 5.6}, "mean_interband_ε2_from_800_to_2500_nm": 28}, "ground_state": {"method": "r²SCAN", "program": "dft", "energy_above_hull_meV_per_atom": 9, "magnetic_order": "antiferromagnetic"}, "notes_on_the_results": {"notes": ["The free electrons' plasma energy is 3.33 eV (3.2 across c and 3.5 along c). The mean ε₁ first rises through zero at 0.60 eV, but with an ε₂ of 33 that is too damped to count as a plasmon. The lowest zero that is sharp, or has little loss, is the plasmon at 20.18 eV.", "Up to 8 eV, the mean ε₂ of the transitions between bands has local peaks of 34 at 0.9 eV and 13 at 5.4 eV. It is already over 1 at 0.3 eV, the lowest energy that is looked at, so no onset is given. A clear window, in which it stays under 1 just above the plasmon, is looked for only where the plasmon lies under 5 eV.", "At 633 nm, depending on the polarisation, it reflects 51% across c and 55% along c, a contrast of 4 points.", "Between 0.5 and 5 eV, a small sphere of it in water absorbs with its most prominent peak at 3.68 eV, where its cross-section for each volume is 36 μm² per μm³ and ε is 0.36 + 6.9i for the polarisation that absorbs most. The sphere's plasmon needs ε₁ near −3.5 and a small ε₂.", "From 2.54 eV to 3.06 eV, ε₁ is negative for one polarisation and positive for another, and that is the widest of several such stretches. But to count as hyperbolic it has to be larger in size than ε₂ in both, and no such range is 0.05 eV wide. Within that stretch it comes nearest at 2.84 eV, where ε is 2.1 + 9.6i across c and −2.4 + 11i along c."]}, "run_times": {"this_property": ["r²SCAN single point with independent-particle optics (16 atoms, 486 k-points, 101 empty bands, spin-polarised): 17 min on 16 vCPUs (AMD EPYC)."]}}